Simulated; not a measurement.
{"formula": "SrLa4As5", "space_group": "Immm", "property": "Bader charges", "method": {"name": "r²SCAN+rVV10, with Bader's analysis of the density", "program": "our DFT code", "known_error": "In our tests on over 100 crystals, our DFT code's and VASP's mean charges of an element differed by 0.01 e in the median, and by about 0.3 e at most, in perchlorates, where our DFT code's match a calculation with all the electrons."}, "notes": ["Sites are numbered by element in the order of the structure's list, and are given only where an element's atoms differ by 0.05 e or more.", "A Bader charge is not an oxidation state: in a salt it's usually smaller, and in an alloy it also counts how the atoms share the space.", "Our own script averages the atoms' charges, and gives any maximum of the density on a bond between two like atoms of a non-metal or metalloid to those atoms.", "Electrons between the atoms, as in an electride, count as an atom's unless the density has a maximum there."], "values": {"mean_charges_e": {"Sr": 1.42, "La": 1.67, "As": -1.62}, "charges_of_unlike_sites_e": {"As1": -1.66, "As2": -1.61, "As3": -1.6}, "mean_basin_volumes_Å3": {"Sr": 19.6, "La": 23.2, "As": 37.0}}, "structure": {"cell": {"a": 4.382, "b": 6.184, "c": 21.951}, "sites": [["Sr", "2a", 0, 0, 0], ["La", "4i", 0, 0, 0.2003], ["La", "4i", 0, 0, 0.4013], ["As", "2d", 0.5, 0, 0.5], ["As", "4j", 0.5, 0, 0.1055], ["As", "4j", 0.5, 0, 0.3013]], "relaxed_in": "r²SCAN+rVV10", "starting_structure": "a calculated one from the Alexandria database"}, "ground_state": {"method": "r²SCAN+rVV10", "program": "our DFT code", "energy_above_hull_meV_per_atom": 61, "magnetic_order": "none"}, "run_times": {"this_property": ["Our DFT code, r²SCAN+rVV10 single point with Bader charges (10 atoms, 336 k-points): 20 s on 16 vCPUs (AMD EPYC)."]}}